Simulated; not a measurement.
{"formula": "Fr3FeCl5", "space_group": "I4/mcm", "property": "magnetic ground state among collinear orders", "method": {"name": "r²SCAN+U+rVV10 (U = 2.5 eV on Fe)", "program": "dft", "known_error": "On oxides and halides with a U in our tests, it told rightly whether a magnet has a net moment or is an antiferromagnet in 158 of 184, missed measured ordered moments by 0.3 μB on average, and gave an order to 10 of 11 that really have none."}, "notes": ["The moments are spins alone, and a site's is that within a sphere whose radius is about 0.4 of its atom's shortest bond.", "A label such as Cl2 counts that element's sites, in the structure's order.", "The values with spin–orbit coupling rest on a further run, with no atom moved and the spins started along c. All the others leave it out.", "Nearly all the compounds of Fr from which the hull is built are copies of like elements' compounds, so a missing competing phase is likelier than usual.", "In our tests on five chlorides and bromides, the gap in r²SCAN with a U was up to 1.5 eV too narrow."], "caution": "Some of these results are doubtful; see the notes after them.", "structure": {"cell": {"a": 9.229, "c": 14.924}, "sites": [["Fr", "4a", 0, 0, 0.25], ["Fr", "8h", 0.1618, 0.6618, 0], ["Fe", "4b", 0, 0.5, 0.25], ["Cl", "4c", 0, 0, 0], ["Cl", "16l", 0.1417, 0.6417, 0.3428]], "relaxed_in": "r²SCAN+U+rVV10 (U = 2.5 eV on Fe)", "starting_structure": "a guess, made by putting other elements into another crystal's structure, with its cell estimated from like compounds, by learned potentials and a fit to DFT's volumes"}, "values": {"magnetic_order": "ferromagnetic", "kind_of_order_is_decided_in_this_method": false, "net_moment_μB_per_formula_unit": 4.0, "magnetisation_T": 0.15, "site_moments_μB": {"Fe": 3.49, "Cl2": 0.04}, "with_spin_orbit": {"sizes_of_spin_moments_μB": {"Fe": 3.48}, "net_spin_moment_μB_per_formula_unit": 4.0}, "without_it_on_the_same_k_points": {"sizes_of_spin_moments_μB": {"Fe": 3.49}, "net_spin_moment_μB_per_formula_unit": 4.0}}, "ground_state": {"method": "r²SCAN+U+rVV10", "program": "dft", "energy_above_hull_meV_per_atom": 15}, "notes_on_the_results": {"notes": ["The lowest orders that were compared lie within 1 meV per magnetic atom of each other, so in this method the crystal would order only below about 10 K, if at all, unless other pairs of spins couple more strongly.", "The magnetic order is undecided, since the lowest states are too close to rank with confidence. One of them has opposed spins and no net moment, and the values are for another.", "This is the lowest state found from eight collinear starts. The gap depends on the order: in r²SCAN+U+rVV10 and on the same k-points, another state, with opposed spins and no net moment, has a gap that is 0.06 eV wider.", "The electrons with a U may settle in several states, and this is the lowest that a search found in this cell. A run that starts from free atoms' orbitals, with high parallel spins, ends instead in another insulating state. Before DFT's relaxation, which may have begun from a structure that a learned potential had relaxed, that lies 6 meV per atom above the lowest state that a search of the orbitals finds."]}}